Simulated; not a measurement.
{"material": "amorphous Ba₀.₇Zr₀.₃O₁.₃ on GaN", "family": "amorphous insulators on GaN and silicon carbide", "design": {"channel": "GaN", "host": "Ba", "guest": "Zr", "share": 0.3, "nitrogen": 0}, "what": "one cell of amorphous Ba₀.₇Zr₀.₃O₁.₃", "formula": "Ba28Zr12O52", "method": "Quenched from the melt with the learned potential PET-MAD, which also gave the vibrations, and relaxed with its cell in r²SCAN (our DFT code). The gap with vibrations is from one snapshot, so its difference from the gap at rest is noisy. A gap is at Γ. It passes over one filled level for every 20 anions, and up to as many empty ones that are spread over fewer than ten atoms. The optical permittivity is from r²SCAN in VASP.", "check_against_measurements": {"summary": "Barriers for holes were compared with 18 photoemission values from three groups, mostly of simple oxides on GaN. A change of insulator within one group's values was 0.63 eV off, against 1.03 eV for predicting no change, but among the metal oxides alone it was hardly better than predicting no change. Barriers for electrons failed the same check (1.6 eV off, no better than no change), and oxynitrides, the interface's own dipole and the other properties are unchecked.", "properties": {"barrier for holes": {"bar": "missed, with an error in a change of 0.63 eV, where 0.5 was allowed and predicting no change gives 1.03", "least_change_taken_as_resolved": "0.65 eV"}}, "failed": {"barrier for electrons": "an error in a change of 1.63 eV, against a bar of 0.50 and 1.60 for predicting no change"}}, "known_limit": "Against 12 measured cases on GaN and SiC, ten of this method's conduction edges were within about 0.8 eV, as often high as low. MgO's was about 3 eV too low, and that of an oxide of Al and Ti 1.5 eV too high. So a change in the barrier for electrons between insulators was no better than predicting none.", "caveats": ["By our own rule, a cell is partly crystallised if its cations' strongest Bragg peak is over half a perfect crystal's. Glassy ones have 0.15 to 0.4 of it, and some lie between.", "The hybrid's gaps of these glasses can miss those of real films by about 2 eV either way. Silica's is 9.9 eV against a measured 8.9 (Afanas'ev and Stesmans, 2000), and MgO's barriers on GaN are 2.3 eV for holes and 0.1 for electrons, against a measured 1.2 and 2.8 (Supardan and colleagues, 2019)."], "quench_ps": 13.8, "partly_crystallised": false, "density_g_cm3": 5.086, "optical_permittivity_zz": 3.493, "gap_ev": {"r2scan": 3.283, "hse06": 4.175, "dielectric_dependent_pbe0": 5.2, "dielectric_dependent_pbe0_with_vibrations": 5.054}, "cations": {"Ba": {"anions_around": 5.464, "median_bond_angstrom": 2.703}, "Zr": {"anions_around": 4.75, "median_bond_angstrom": 2.017}}, "largest_force_left_ev_angstrom": 0.033, "structure_from_learned_potential": {"lattice_angstrom": [[12.392, 0.0, 0.0], [0.0, 12.392, 0.0], [0.0, 0.0, 12.392]], "sites_fractional": [["Ba", 0.1623, 0.5048, 0.7669], ["Zr", 0.3935, 0.8197, 0.46], ["Zr", 0.4297, 0.5602, 0.9698], ["Ba", 0.0629, 0.1763, 0.5977], ["Zr", 0.9663, 0.2602, 0.885], ["Ba", 0.7076, 0.7252, 0.0292], ["Ba", 0.4031, 0.3329, 0.7286], ["Ba", 0.9142, 0.4625, 0.5751], ["O", 0.3499, 0.6445, 0.4388], ["Ba", 0.5391, 0.1051, 0.373], ["O", 0.3, 0.4603, 0.5845], ["O", 0.9668, 0.0237, 0.5006], ["Ba", 0.2899, 0.3219, 0.4221], ["Zr", 0.3842, 0.5971, 0.5939], ["O", 0.0038, 0.094, 0.8358], ["O", 0.6672, 0.2138, 0.9831], ["O", 0.7326, 0.1909, 0.2007], ["Ba", 0.9053, 0.6754, 0.7942], ["O", 0.2564, 0.1912, 0.6841], ["Zr", 0.0288, 0.3021, 0.2954], ["Ba", 0.7712, 0.1933, 0.6544], ["O", 0.7, 0.1855, 0.4715], ["Ba", 0.586, 0.3548, 0.4929], ["O", 0.0784, 0.6598, 0.2076], ["O", 0.4401, 0.9729, 0.4985], ["Zr", 0.8996, 0.9661, 0.8139], ["Zr", 0.8073, 0.2912, 0.1018], ["O", 0.1093, 0.3043, 0.9288], ["Ba", 0.6112, 0.9195, 0.6228], ["Ba", 0.1137, 0.974, 0.3649], ["O", 0.3762, 0.6975, 0.0338], ["Ba", 0.2712, 0.3171, 0.0556], ["O", 0.4766, 0.3233, 0.3346], ["Ba", 0.8261, 0.0747, 0.3547], ["O", 0.2325, 0.8338, 0.4731], ["O", 0.4402, 0.2051, 0.5451], ["Zr", 0.6379, 0.846, 0.2824], ["Ba", 0.2426, 0.0913, 0.861], ["O", 0.7902, 0.8581, 0.211], ["Ba", 0.7404, 0.0196, 0.0644], ["O", 0.7769, 0.0094, 0.7249], ["O", 0.4862, 0.7474, 0.5784], ["O", 0.5426, 0.9923, 0.9131], ["O", 0.6247, 0.691, 0.221], ["O", 0.0672, 0.6188, 0.9027], ["O", 0.6823, 0.9081, 0.4245], ["O", 0.7261, 0.5451, 0.4845], ["O", 0.3267, 0.9697, 0.7001], ["O", 0.5776, 0.5937, 0.9178], ["O", 0.3013, 0.669, 0.7098], ["Ba", 0.1295, 0.647, 0.4144], ["Ba", 0.1691, 0.7508, 0.0225], ["O", 0.1616, 0.3606, 0.2363], ["Ba", 0.0149, 0.5088, 0.0721], ["O", 0.0154, 0.1469, 0.2685], ["O", 0.9766, 0.7822, 0.3697], ["O", 0.8416, 0.8787, 0.9324], ["Zr", 0.3362, 0.0872, 0.5815], ["Zr", 0.6667, 0.6067, 0.6192], ["O", 0.4325, 0.4692, 0.0988], ["O", 0.5971, 0.2362, 0.7522], ["Ba", 0.4314, 0.6248, 0.2425], ["O", 0.9068, 0.3727, 0.2118], ["O", 0.8659, 0.649, 0.1281], ["O", 0.9396, 0.3067, 0.7299], ["O", 0.5855, 0.9696, 0.1957], ["O", 0.6988, 0.413, 0.1073], ["O", 0.8971, 0.1736, 0.0186], ["O", 0.7638, 0.5264, 0.715], ["O", 0.0431, 0.8838, 0.1504], ["O", 0.226, 0.1138, 0.4689], ["Ba", 0.0698, 0.0698, 0.0822], ["Ba", 0.1687, 0.8237, 0.6753], ["O", 0.423, 0.2186, 0.9214], ["O", 0.4603, 0.8207, 0.3148], ["O", 0.2657, 0.9003, 0.9283], ["Ba", 0.418, 0.8267, 0.827], ["O", 0.5243, 0.5195, 0.6364], ["Ba", 0.8783, 0.8391, 0.5358], ["Ba", 0.3955, 0.9607, 0.0913], ["Zr", 0.9519, 0.7691, 0.2122], ["Ba", 0.6873, 0.4197, 0.8782], ["O", 0.724, 0.7502, 0.6545], ["O", 0.9748, 0.8583, 0.7287], ["O", 0.3337, 0.4717, 0.8787], ["O", 0.2693, 0.1127, 0.0948], ["Ba", 0.5376, 0.2976, 0.1458], ["O", 0.8753, 0.3778, 0.9586], ["O", 0.0318, 0.3344, 0.4509], ["Zr", 0.5597, 0.1515, 0.8846], ["Ba", 0.7576, 0.5354, 0.2644], ["O", 0.0239, 0.6234, 0.6155]]}, "structure_after_r2scan": {"lattice_angstrom": [[12.498, -0.129, -0.189], [-0.129, 12.139, -0.156], [-0.189, -0.156, 12.426]], "sites_fractional": [["Ba", 0.1575, 0.5032, 0.7655], ["Zr", 0.393, 0.8161, 0.4639], ["Zr", 0.4248, 0.5639, 0.9748], ["Ba", 0.0668, 0.183, 0.5946], ["Zr", 0.9682, 0.2636, 0.8839], ["Ba", 0.7051, 0.7235, 0.0325], ["Ba", 0.4033, 0.3357, 0.7313], ["Ba", 0.9102, 0.4716, 0.5763], ["O", 0.3484, 0.637, 0.44], ["Ba", 0.5348, 0.0994, 0.3715], ["O", 0.2941, 0.4541, 0.5868], ["O", 0.969, 0.0211, 0.4994], ["Ba", 0.2925, 0.32, 0.4168], ["Zr", 0.3805, 0.5929, 0.5946], ["O", 0.0173, 0.0987, 0.8398], ["O", 0.6692, 0.213, 0.9813], ["O", 0.7381, 0.1889, 0.1954], ["Ba", 0.9016, 0.684, 0.8035], ["O", 0.258, 0.1895, 0.6863], ["Zr", 0.0286, 0.3081, 0.2933], ["Ba", 0.7695, 0.2077, 0.659], ["O", 0.6985, 0.1832, 0.4743], ["Ba", 0.5857, 0.3554, 0.4918], ["O", 0.078, 0.6608, 0.205], ["O", 0.4413, 0.9745, 0.4996], ["Zr", 0.902, 0.9755, 0.8207], ["Zr", 0.8057, 0.2893, 0.0929], ["O", 0.1021, 0.3229, 0.9424], ["Ba", 0.6186, 0.9272, 0.62], ["Ba", 0.111, 0.9697, 0.3661], ["O", 0.3739, 0.6976, 0.0514], ["Ba", 0.2749, 0.3156, 0.0568], ["O", 0.4767, 0.3234, 0.3292], ["Ba", 0.8263, 0.0753, 0.3553], ["O", 0.2335, 0.83, 0.4727], ["O", 0.4376, 0.2105, 0.5455], ["Zr", 0.6391, 0.8427, 0.2832], ["Ba", 0.2458, 0.0826, 0.86], ["O", 0.7888, 0.8574, 0.2113], ["Ba", 0.7365, 0.0142, 0.0616], ["O", 0.7768, 0.0271, 0.7392], ["O", 0.4835, 0.7484, 0.5865], ["O", 0.5462, 0.9871, 0.915], ["O", 0.6268, 0.6843, 0.2224], ["O", 0.0676, 0.6246, 0.9006], ["O", 0.6876, 0.9077, 0.4259], ["O", 0.7202, 0.549, 0.4871], ["O", 0.3341, 0.9695, 0.6972], ["O", 0.5663, 0.6009, 0.9145], ["O", 0.2986, 0.6662, 0.7078], ["Ba", 0.1286, 0.6402, 0.4097], ["Ba", 0.1701, 0.7552, 0.0255], ["O", 0.1617, 0.364, 0.2356], ["Ba", 0.0179, 0.5057, 0.0662], ["O", 0.0158, 0.1486, 0.2715], ["O", 0.9693, 0.7696, 0.3673], ["O", 0.8499, 0.8783, 0.9331], ["Zr", 0.3365, 0.0878, 0.5809], ["Zr", 0.6622, 0.6092, 0.6218], ["O", 0.4379, 0.464, 0.095], ["O", 0.5955, 0.2382, 0.7531], ["Ba", 0.4359, 0.6121, 0.2503], ["O", 0.9098, 0.3745, 0.2041], ["O", 0.8644, 0.6459, 0.121], ["O", 0.9511, 0.3122, 0.7287], ["O", 0.5848, 0.9652, 0.1955], ["O", 0.6993, 0.4129, 0.1047], ["O", 0.8945, 0.169, 0.0088], ["O", 0.7583, 0.5267, 0.7166], ["O", 0.0433, 0.8871, 0.1564], ["O", 0.2259, 0.1151, 0.4676], ["Ba", 0.0683, 0.0734, 0.0847], ["Ba", 0.1634, 0.8194, 0.6792], ["O", 0.4304, 0.218, 0.9239], ["O", 0.466, 0.8151, 0.3235], ["O", 0.2692, 0.8865, 0.9122], ["Ba", 0.4248, 0.821, 0.812], ["O", 0.5208, 0.5172, 0.6357], ["Ba", 0.8809, 0.8318, 0.5355], ["Ba", 0.399, 0.9472, 0.0837], ["Zr", 0.9513, 0.7666, 0.209], ["Ba", 0.6795, 0.4243, 0.8804], ["O", 0.7238, 0.7555, 0.6593], ["O", 0.9715, 0.8676, 0.7311], ["O", 0.3245, 0.4731, 0.8839], ["O", 0.2714, 0.1041, 0.0859], ["Ba", 0.541, 0.2891, 0.1422], ["O", 0.8691, 0.3771, 0.9522], ["O", 0.0275, 0.3489, 0.4478], ["Zr", 0.561, 0.1481, 0.8809], ["Ba", 0.7637, 0.5342, 0.2647], ["O", 0.0217, 0.6357, 0.6155]]}, "run_times": ["r²SCAN and HSE06 on the channel's crystal in our DFT code (4 atoms): 11 s on 16 vCPUs (Intel Xeon).", "melt, quench and vibrations of the glass with PET-MAD, 6 runs (92 atoms): 1,248 to 2,220 s each on 4 vCPUs (AMD EPYC, Intel Xeon).", "r²SCAN relaxation of the glass in our DFT code, 6 runs (92 atoms): 288 to 543 s each on 16 vCPUs (AMD EPYC, Intel Xeon).", "levels of the glass in our DFT code, once with HSE06 and twice with dielectric-dependent PBE0, 6 runs (92 atoms): 293 to 688 s each on 16 vCPUs (AMD EPYC, Intel Xeon).", "melt and quench of the insulator on the channel with PET-MAD, 10 runs (276 atoms): 887 to 1,829 s each on 16 vCPUs (AMD EPYC, Intel Xeon).", "r²SCAN relaxation of the stack in our DFT code, 10 runs (366 atoms): 358 to 1,946 s each on 16 vCPUs (AMD EPYC, Intel Xeon)."]}